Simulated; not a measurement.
{"formula": "KBa4Sb3O12", "space_group": "Im-3m", "property": "relaxed structure and formation energy", "method": {"name": "r²SCAN", "program": "dft", "known_error": "On oxides and halides in our tests, it missed measured formation enthalpies by 0.07 eV per atom and volumes by 1% on average. Its competing phases and elements may have used any of our builds. Put on one zero, their energies agreed within 0.13 meV per atom in nine of ten, but about one magnetic run in fifty ended in another state."}, "notes": ["A learned potential took the relaxation's first steps, and DFT finished it. No distortion of lower symmetry was looked for, except any that an order of spins or orbitals brings, so the crystal may be unstable against one.", "The values with spin–orbit coupling rest on a further run, with no atom moved. All the others leave it out.", "The hull is built from a list of measured and predicted phases of these elements, in the same method. Most of those were relaxed by a learned potential and then loosely by DFT, which in a few left the potential's cell as it was.", "A label such as O1 counts that element's sites, in the structure's order.", "The formation energy is relative to bcc K, bcc Ba, rhombohedral Sb and O₂ molecules.", "Our list of phases has no other structure of this formula, so none was compared.", "The gap in r²SCAN is typically 20 to 30% too narrow, by our tests."], "caution": "Some of these results are doubtful; see the notes after them.", "structure": {"cell": {"a": 8.437}, "sites": [["K", "2a", 0, 0, 0], ["Ba", "8c", 0.25, 0.25, 0.25], ["Sb", "6b", 0, 0.5, 0.5], ["O", "12d", 0.25, 0, 0.5], ["O", "12e", 0.279, 0, 0]], "relaxed_in": "r²SCAN", "before_relaxation": {"source": "a calculated one from the Alexandria database", "space_group": "Im-3m", "cell": {"a": 8.548}, "sites": [["K", "2a", 0, 0, 0], ["Ba", "8c", 0.25, 0.25, 0.25], ["Sb", "6b", 0, 0.5, 0.5], ["O", "12d", 0.25, 0, 0.5], ["O", "12e", 0.2784, 0, 0]]}}, "values": {"formation_energy_eV_per_atom": -2.304, "energy_above_hull_meV_per_atom": 14, "cohesive_energy_eV_per_atom": 4.84, "band_gap_eV": 2.89, "density_g_per_cm3": 6.33, "volume_Å3_per_atom": 15.02, "magnetic_order": "none", "formation_energy_with_spin_orbit_eV_per_atom": -2.298, "band_gap_with_spin_orbit_eV": 2.9, "dimensions_of_bonding": 3, "is_polar": false, "nearest_neighbours_Å": {"Sb–O": 1.86, "K–O": 2.35, "Ba–O": 2.98}, "neighbours": {"K": "6 O at 2.35 Å [KO₆ octahedron]", "Ba": "12 O (6 at 2.98 and 6 at 2.99 Å) [BaO₁₂ cuboctahedron]", "Sb": "6 O (2 at 1.86 and 4 at 2.11 Å, the nearest two 180° apart)", "O1": "2 Sb at 2.11 Å (180° apart) and 4 Ba at 2.98 Å", "O2": "1 Sb at 1.86 Å, 1 K at 2.35 Å and 4 Ba at 2.99 Å"}, "shortest_distances_of_other_pairs_Å": {"K–Ba": 3.65, "Ba–Sb": 3.65}, "lowest_mixture_of_other_formulas": [{"formula": "Ba4Sb2O9", "space_group": "P6_3/m", "share_of_atoms": 0.5, "formation_energy_eV_per_atom": -2.485, "structure_is_by_analogy": true}, {"formula": "KBaSbO4", "space_group": "I4mm", "share_of_atoms": 0.35, "formation_energy_eV_per_atom": -2.182, "structure_is_by_analogy": true}, {"formula": "BaSb2O6", "space_group": "P-31m", "share_of_atoms": 0.15, "formation_energy_eV_per_atom": -2.075, "structure_is_from": "the Materials Project"}], "energy_above_that_mixture_meV_per_atom": 14}, "notes_on_the_results": {"notes": ["Through its 12 O, Ba shares faces with 6 Ba and 6 Sb, and corners with 12 Ba. Through its 6 O, Sb shares faces with 8 Ba, and corners with 4 Sb (Sb–O–Sb 180°). That count leaves out K.", "The relaxed crystal is itself among the listed phases, one from Alexandria.", "No moments survive from a start with parallel spins.", "Whether the band gap is direct is left open, since the calculated cell is nearly 4 copies of a smaller one, whose bands it folds together."]}, "run_times": {"relaxation_and_ground_state": ["The learned potential PET-MAD, first guess at the structure, which DFT may not use (20 atoms): 15 s on 4 vCPUs (AMD EPYC).", "r²SCAN single point, 3 runs (20 atoms): from 9 s (3×3×3 k-mesh) to 20 s (32 k-points, spin-polarised) on 4 vCPUs (Intel Xeon), summing to 40 s.", "r²SCAN relaxation (20 atoms, 32 k-points, 4 steps): 13 s on 4 vCPUs (Intel Xeon).", "r²SCAN single point with band energies, 2 runs (20 atoms, 32 k-points): 11 s (bands at 4 k-points) and 18 s (bands at 20 k-points) on 4 vCPUs (Intel Xeon).", "r²SCAN+SOC single point with band energies (20 atoms, 3×3×3 k-mesh, bands at 6 k-points): 8 s on 16 vCPUs (Intel Xeon).", "Together these used 8.6 vCPU-minutes."]}}